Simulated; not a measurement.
{"formula": "TiV2Se4", "space_group": "Fdd2", "property": "relaxed structure and formation energy", "method": {"name": "r²SCAN", "program": "dft", "known_error": "On compounds other than oxides and halides in our tests, it missed measured formation enthalpies by 0.06 eV per atom and volumes by 1.6% on average. Its competing phases and elements may have used any of our builds. Put on one zero, their energies agreed within 0.13 meV per atom in nine of ten, but about one magnetic run in fifty ended in another state."}, "notes": ["The hull is built from a list of measured and predicted phases of these elements, in the same method. Most of those were relaxed by a learned potential and then loosely by DFT, which in a few left the potential's cell as it was.", "In our tests the cohesive energies of 22 transition metals missed by 0.4 eV per atom on average, and a compound carries its elements' errors in proportion.", "A label such as Se1 counts that element's sites, in the structure's order.", "The formation energy is relative to ω-Ti (lower in r²SCAN than its usual form), bcc V and trigonal Se.", "r²SCAN can choose the wrong magnetic order, or give one to a crystal that really has none."], "caution": "Some of these results are doubtful; see the notes after them.", "values": {"formation_energy_eV_per_atom": -1.151, "energy_above_hull_meV_per_atom": 21, "cohesive_energy_eV_per_atom": 4.6, "band_gap_eV": 0.44, "gap_is_direct": false, "least_direct_gap_eV": 0.62, "density_g_per_cm3": 5.49, "volume_Å3_per_atom": 20.12, "magnetic_order": "antiferromagnetic", "kind_of_order_is_decided_in_this_method": true, "net_moment_μB_per_formula_unit": 0.0, "dimensions_of_bonding": 3, "is_polar": true, "nearest_neighbours_Å": {"Ti–Se": 2.46, "V–Se": 2.54}, "neighbours": {"Ti": "6 Se (2 at 2.46, 2 at 2.59 and 2 at 2.78 Å) and 2 V at 3.03 Å [TiSe₆ octahedron, uneven bonds, angles 82 to 96°]", "V": "6 Se at 2.54 to 2.67 Å and 1 Ti at 3.03 Å [VSe₆ octahedron, angles 87 to 93°]", "Se1": "1 Ti at 2.46 Å and 3 V (1 at 2.54, 1 at 2.57 and 1 at 2.58 Å)", "Se2": "2 Ti at 2.59 and 2.78 Å and 3 V (1 at 2.59, 1 at 2.66 and 1 at 2.67 Å)"}, "shortest_distances_of_other_pairs_Å": {"V–V": 3.75}, "lowest_mixture_of_other_formulas": [{"formula": "Ti4VSe8", "space_group": "C2/m", "share_of_atoms": 0.464, "formation_energy_eV_per_atom": -1.308, "structure_is_by_analogy": true}, {"formula": "VSe", "space_group": "P6_3/mmc", "share_of_atoms": 0.286, "formation_energy_eV_per_atom": -1.059, "structure_is_from": "the Materials Project"}, {"formula": "V3Se4", "space_group": "C2/m", "share_of_atoms": 0.25, "formation_energy_eV_per_atom": -1.047, "structure_is_from": "the Materials Project"}], "energy_above_that_mixture_meV_per_atom": 21}, "structure": {"cell": {"a": 11.91, "b": 12.646, "c": 7.482}, "sites": [["Ti", "8a", 0, 0, 0], ["V", "16b", 0.0033, 0.2429, 0.7854], ["Se", "16b", 0.1218, 0.3297, 0.0312], ["Se", "16b", 0.1235, 0.0843, 0.2813]], "relaxed_in": "r²SCAN", "before_relaxation": {"source": "a calculated one from the Alexandria database", "space_group": "Cc", "cell": {"a": 7.182, "b": 11.914, "c": 7.098, "beta": 119.4}, "sites": [["Ti", "4a", 0, 0.1247, 0], ["V", "4a", 0.0136, 0.1272, 0.5492], ["V", "4a", 0.0817, 0.3739, 0.0803], ["Se", "4a", 0.1904, 0.4952, 0.874], ["Se", "4a", 0.2004, 0.0133, 0.3727], ["Se", "4a", 0.363, 0.2459, 0.7024], ["Se", "4a", 0.3714, 0.2295, 0.199]]}}, "notes_on_the_results": {"notes": ["DFT reaches this structure both by itself and after a learned potential has taken the relaxation's first steps. No distortion of lower symmetry was looked for, except any that an order of spins or orbitals brings, so the crystal may be unstable against one.", "The crystal's relaxation began in space group Cc with 14 atoms in the primitive cell, and ended within 0.03 Å of the higher symmetry of space group Fdd2.", "Through its 6 Se, Ti shares faces with 2 V, edges with 4 V, and corners with 4 Ti (Ti–Se–Ti 123°) and 4 V. Through its 6 Se, V shares a face with 1 Ti, edges with 2 Ti and 2 V, and corners with 2 Ti and 8 V (V–Se–V 128 to 133°).", "Another structure of this formula, one from Alexandria in space group C2/m, lies 6 meV per atom above the crystal.", "The band gap is indirect, from a point near k = (0.58, 0.45, 0.38) to Γ. The least direct gap lies at a point near k = (0.64, 0.47, 0.35). Here k is in the reciprocal axes of the conventional cell.", "Without a U, the gap in r²SCAN of a compound with moments on an open d shell can be several times too narrow."]}, "run_times": {"relaxation_and_ground_state": ["The learned potential PET-OMat, first guess at the structure, which DFT may not use (14 atoms): 21 s on 4 vCPUs (Intel Xeon).", "r²SCAN single point, 7 runs (14 atoms): from 24 s (4×4×4 k-mesh, light settings) to 63 s (32 k-points, spin-polarised) on 4 vCPUs (Intel Xeon), summing to 6.0 min.", "r²SCAN single point, 15 runs (spin-polarised): from 18 s (14 atoms, 4×4×4 k-mesh, light settings) to 62 s (14 atoms, 189 k-points) on 16 vCPUs (Intel Xeon), summing to 8.3 min.", "r²SCAN relaxation, 9 runs (spin-polarised): from 17 s (14 atoms, 36 k-points, 2 steps) to 2.0 min (28 atoms, 80 k-points, 2 steps) on 16 vCPUs (Intel Xeon), summing to 11 min.", "r²SCAN single point (14 atoms, 4×4×4 k-mesh, spin-polarised, light settings): 2.1 min on 4 vCPUs (Intel Xeon).", "r²SCAN single point, 2 runs (spin-polarised, light settings): 48 s (14 atoms, 4×4×4 k-mesh) and 51 s (28 atoms, 32 k-points) on 16 vCPUs (Intel Xeon).", "r²SCAN single point with band energies, 4 runs (14 atoms, 189 k-points, spin-polarised): from 57 s (bands at 30 k-points) to 98 s (bands at 148 k-points) on 16 vCPUs (Intel Xeon), summing to 4.7 min.", "Together these used 7.4 vCPU-hours."]}}